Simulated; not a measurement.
{"title": "Selective deposition: binding and first reactions of SiMe₃(NMe₂) [(dimethylamino)trimethylsilane] on amorphous Si₂N₂O with 1.7 NH₂, 3.4 OH and 3.4 NH per nm²", "notation": "A star marks what is bound to the surface. Me is methyl and NMe₂ is dimethylamido.", "series": [{"series": "Selective deposition: SiMe₃(NMe₂) [(dimethylamino)trimethylsilane] on each surface", "what_changes": "the surface"}, {"series": "Selective deposition: each inhibitor on amorphous Si₂N₂O with 1.7 NH₂, 3.4 OH and 3.4 NH per nm²", "what_changes": "the inhibitor"}], "method": {"slab": "The slab was cut from a glass that learned NEP potentials quenched from the melt, and that r²SCAN+rVV10 relaxed to zero stress. Its lower part is held, and the cut bonds there are capped with H. The learned PET-MAD-S 1.6 annealed both the glass and the slab's top, and r²SCAN+rVV10 then chose among several forms. For this record DFT relaxed all but the 43 held atoms of the slab's 115 (Si₃₅N₃₈H₂₄O₁₈), in a periodic cell of 10.92 by 10.79 Å at 90° (1.18 nm²) that is 32.5 Å high.", "dft": "Plane-wave PAW DFT, with a cutoff of 540 eV (around which the plane waves fade out), the Γ point alone, Gaussian smearing of 0.01 eV and a dipole correction. Each gas is one molecule in a box, at the same cutoff. Structures were converged on r²SCAN+rVV10's own forces, to 0.03 eV/Å unless a doubt says otherwise, by our optimiser, in which a learned potential only chooses the next point. Each energy is then a single point with a search for lower electronic states, magnetic ones included. The values in HSE06-D3(BJ), optB88-vdW, rev-vdW-DF2 and ωB97M-V are such single points on r²SCAN+rVV10's structures, and not those methods' own minima or saddles.", "search_for_poses": "Poses of the whole molecule were proposed by the learned potential PET-MAD-S 1.6.0 and another learned potential, from 240 starts and by brief heating. DFT relaxed 6 of the lowest. The bound state is the lowest that stayed whole, of those and of the reactions' own starts, and a lower one may exist.", "search_for_reactions": "The sorts of reaction were chosen by rule, from the molecule's groups and the face's sites. Each was searched with the potential PET-MAD (PET-MAD-S 1.6, learned from r²SCAN without spin), with D3(BJ) added, from many docked starts at a few sites of each kind and from the lowest poses, by climbing from half-made bonds and by driving them. A second search with a learned potential proposed further paths. DFT followed the likeliest paths of the likeliest sorts, going by their tops and by how firmly their products are held. A product is its own path's, and a lower one may lie at another site. A saddle has a negative curvature in DFT, and was followed down on both sides. No barrier was searched for between the gas, the bound state and a path's own start. A lower path, or another reaction altogether, may exist.", "warnings": "The optimiser's points go through the program's interface for dynamics, which can warn of a trajectory's energy whenever the search jumps to an unrelated structure. A real change of electronic state at a given structure shows against its single point, and is then listed as a doubt.", "states": "All of these are r²SCAN+rVV10's, unless a key names another method. An atom's number is its place in the cell, and a bonded neighbour is any atom within about 1.3 times the sum of the covalent radii, which at a saddle can be a mere contact. Energies count from the surface before the step, with any arriving gas far away. An imaginary wavenumber is from DFT's curvature along a direction that the optimiser's model gave, so its size is a lower limit. A slab's gap and edges are those of the whole thin slab at its k-points, surface states and underside included, so they aren't the material's own. Where a molecule has no bound empty level, its LUMO is a state of its box. The dipole is the whole cell's, and is positive where its positive end is on top. Lists of vibrations hold the other atoms still, and so can give a smaller imaginary one. Positions are those of the molecule and the atoms that hold it, with the vacuum along +z."}, "known_errors": ["This method's transition states missed our check against measurements: r²SCAN+rVV10 put 18 of 19, mostly of small molecules on silicon and metals, lower against the gas than experiments do, and was off by 0.38 eV on average (76% of their mean size, or 3.7 decades in a rate at 250 °C), and rev-vdW-DF2 by 0.30 eV (59%). A second check judged r²SCAN+rVV10's mean errors by pass marks that we fixed beforehand. Its measurements are mostly of small molecules, and its desorptions mostly of weakly bound ones, near 200 K. The 55 free-energy barriers to desorption from metals were 22% off, mostly too high, which passes, but is no better than guessing one value for all (rev-vdW-DF2 was 30% off, mostly too low, and misses). Without Au and Ag r²SCAN+rVV10's error is 32%, which would miss. The 31 on bare oxides and graphite were 18% off, which passes (rev-vdW-DF2 was 29% off, and misses). The 20 prefactors of desorption were 1.5 decades off, mostly too high, which only just passes, but is no better than guessing one value for all. The 16 free-energy barriers to a first reaction on metals were 26% off, mostly too low, which misses (rev-vdW-DF2 was 26% off, mostly too low, and misses). The 14 free-energy barriers to a layer's decomposition on metals were 51% off, mostly too high, which misses, and is no better than guessing one value for all (rev-vdW-DF2 was 50% off, and misses). The worst was four times too high, in a perfect layer that left its fragments no free site, and 3 more layers gave no value. The 10 chances that a precursor reacts at a collision were 4.2 decades off, too high in 8, which misses, and is no better than guessing one value for all (rev-vdW-DF2 was 4.0 decades off, too high in 8, and misses). About half of those references are our estimates from the dose that saturates a face, whereas the calculation is for its best site. The 12 chances that H₂ or CH₄ reacts at a collision with a metal were 1.6 decades off, too high in 12, which passes (rev-vdW-DF2 was 1.0 decades off, too high in 10, and passes). The 43 full layers' densities were 27% off, which misses. On metals the outcome was right for 42 of 43 molecules that react on heating, and 18 of 27 that leave whole, which misses. Another 5 of its slowest cases hadn't ended. No rate was checked for a precursor of Mo, Ru or Hf, on a native oxide, or for any precursor on a layer.", "In r²SCAN+rVV10, 39 bound states moved by 0.02 eV on average (1% of the binding), and by 0.2 eV at most. The tops of 34 fastest reactions moved by 0.11 eV (11% of the barrier): four were lower by 0.1 to 0.5 eV, and three were higher, the worst by 0.8 and 1.2 eV. Once a slower reaction's top fell by 0.5 eV, which made it the fastest. Both searches share their potentials and their rules for sites, so they can miss the same path.", "Outside the rates, energies are electronic ones, extrapolated to no smearing, with no zero-point, thermal or entropy terms and no spin–orbit coupling. They hold for this slab and coverage, and the slab's size wasn't varied for this case.", "The face is one ideal slab, without steps, defects or impurities other than any that its description names, and it carries one such molecule in each cell.", "These are calculated steps on ideal slabs, and no forecast of whether or where a film grows, even where the methods agree. A rule that we built on such steps called 22 of 50 published cases of selective deposition rightly (44%), where always saying “no selectivity” gets 25.", "The Si₂N₂O slab isn't in its lowest form. The values here count from the slab as it was prepared, unless they say otherwise."], "doubts": ["This is one patch of 1.2 nm² of one glass, whose sites differ from each other and from other patches'. Its top has tetrahedra that share an edge, which may be unusually reactive."], "binding": {"value": {"quantity": "adsorption energy, which is negative where it binds. With its sign turned it's the barrier to desorption, if none lies in the way of adsorption", "eV": {"r²SCAN+rVV10": -0.81, "HSE06-D3(BJ)": -0.86, "optB88-vdW": -0.94, "rev-vdW-DF2": -0.72, "ωB97M-V": -0.83}, "agreement": "The slab's 5 methods with dispersion agree on the sign, and span 0.22 eV, or 27% of r²SCAN+rVV10's value."}, "relaxed_poses_above_the_lowest_in_r²SCAN+rVV10_eV": "0.00, 0.00, 0.03, 0.03, 0.03, 0.14. These are the relaxations' own energies, before any search for a lower magnetic state.", "held_by": "1 hydrogen bond between its N and the face's H", "shortest_distances_Å": {"its N to the face's H": 1.79}, "states": {"the surface alone": {"bonded_neighbours_Å": {"H105": "O104 0.96"}, "bader_charges_e": {"H105": 0.6}, "gap_eV": {"r²SCAN+rVV10": 4.45, "HSE06-D3(BJ)": 5.21}, "band_edges_from_the_vacuum_eV": {"r²SCAN+rVV10": {"highest_filled": -5.58, "lowest_empty": -1.13}, "HSE06-D3(BJ)": {"highest_filled": -6.24, "lowest_empty": -1.03}}, "dipole_e_Å": -0.1}, "the free molecule": {"bonded_neighbours_Å": {"Si116": "N130 1.73, C117 1.87, C121 1.87, C125 1.88", "N130": "C129 1.45, C131 1.45, Si116 1.73"}, "bader_charges_e": {"Si116": 3.02, "N130": -1.51}, "homo_lumo_gap_eV": {"r²SCAN+rVV10": 4.76, "HSE06-D3(BJ)": 5.12}}, "the bound molecule": {"bonded_neighbours_Å": {"H105": "O104 1.00", "Si116": "N130 1.76, C125 1.87, C121 1.87, C117 1.87", "N130": "C129 1.46, C131 1.46, Si116 1.76"}, "bader_charges_e": {"H105": 0.62, "Si116": 3.0, "N130": -1.48, "sum over the atoms from the gas": 0.05}, "gap_eV": {"r²SCAN+rVV10": 4.36, "HSE06-D3(BJ)": 4.99}, "dipole_e_Å": 0.23}}, "vibrations": {"method": "r²SCAN+rVV10, harmonic, with imaginary wavenumbers written as negative", "moving_atoms": "C5H16NSi", "zero_point_energy_less_the_reactants_eV": 0.05, "wavenumbers_per_cm": [3114, 3110, 3100, 3098, 3096, 3094, 3094, 3083, 3057, 3027, 3016, 3016, 3003, 2995, 2948, 2939, 1516, 1500, 1490, 1477, 1467, 1458, 1454, 1450, 1447, 1441, 1436, 1422, 1281, 1275, 1269, 1266, 1176, 1164, 1130, 1097, 1070, 967, 868, 863, 853, 825, 771, 753, 692, 687, 670, 668, 584, 390, 352, 332, 264, 253, 241, 226, 218, 205, 190, 183, 155, 146, 108, 87, 70, 54, 48, 34, 26]}, "positions_Å": "O104 7.28 8.60 16.05; H105 6.90 8.35 16.93; Si116 5.49 9.39 19.12; C117 4.51 9.09 20.69; H118 5.14 8.65 21.47; H119 4.10 10.02 21.08; H120 3.68 8.41 20.51; C121 6.91 10.55 19.47; H122 6.54 11.55 19.72; H123 7.58 10.63 18.61; H124 7.51 10.21 20.33; C125 4.36 10.10 17.81; H126 4.88 10.19 16.85; H127 3.99 11.08 18.12; H128 3.50 9.45 17.64; C129 7.30 7.33 19.26; N130 6.18 7.89 18.50; C131 5.23 6.85 18.14; H132 8.07 8.08 19.42; H133 7.73 6.50 18.69; H134 6.98 6.93 20.24; H135 4.39 7.27 17.58; H136 4.83 6.32 19.01; H137 5.72 6.11 17.49"}, "reactions": [{"sort": "exchange of its NMe₂ with the face's O–H", "equation": "O–H* + SiMe₃(NMe₂) → O–SiMe₃* + HNMe₂", "reacting_bonds": {"where_the_path's_search_began": "at an OH bonded to one Si, with that group's own hydrogen", "bonds_to_form": ["H110–N130", "Si116–O109"], "bonds_to_break": ["O109–H110"], "bonds_free_to_break_or_stay": ["Si116–N130"]}, "outcome": "Two saddles were found on the path.", "clusters": "A value “on a cluster” is the slab's in ωB97M-V, plus the named method's less ωB97M-V's on C5H19NOSi2, which is cut from each structure around the reacting atoms, with H on its 3 cut bonds. A gas is its own cluster. Those runs are the DFT code's, all-electron and scalar-relativistic, with the functionals in x2c-TZVPPall with added diffuse functions, and with no counterpoise correction. CCSD(T) is on restricted Hartree–Fock orbitals, with a frozen core and frozen natural orbitals, in x2c-TZVPPall, and MP2 adds the step to x2c-QZVPPall with diffuse functions, without extrapolating. Whatever the cluster leaves out, such as most of a molecule's binding by dispersion, stays the hybrid's. As a test of the cut, the change from r²SCAN+rVV10 to ωB97M-V in the barrier differs by 0.02 eV between cluster and slab, or 4% of that value.", "values": [{"quantity": "barrier, from the bound molecule to the highest saddle", "eV": {"r²SCAN+rVV10": 0.5, "HSE06-D3(BJ)": 0.55, "optB88-vdW": 0.47, "rev-vdW-DF2": 0.45, "ωB97M-V": 0.52}, "agreement": "The slab's 5 methods with dispersion span 0.10 eV, or 20% of r²SCAN+rVV10's value."}, {"quantity": "energy of the highest saddle, from the reactants apart", "eV": {"r²SCAN+rVV10": -0.3, "CCSD(T) on a cluster": -0.29, "HSE06-D3(BJ)": -0.31, "optB88-vdW": -0.47, "rev-vdW-DF2": -0.27, "ωB97M-V": -0.31}, "agreement": "The slab's 5 methods with dispersion agree on the sign, and span 0.20 eV, or 67% of r²SCAN+rVV10's value."}, {"quantity": "reaction energy with all the products on the surface, from the reactants apart", "eV": {"r²SCAN+rVV10": -1.32, "CCSD(T) on a cluster": -1.36, "HSE06-D3(BJ)": -1.43, "optB88-vdW": -1.46, "rev-vdW-DF2": -1.22, "ωB97M-V": -1.35}, "agreement": "The slab's 5 methods with dispersion agree on the sign, and span 0.24 eV, or 18% of r²SCAN+rVV10's value."}, {"quantity": "reaction energy with the by-product in the gas, from the reactants apart", "eV": {"r²SCAN+rVV10": -0.96, "CCSD(T) on a cluster": -0.99, "HSE06-D3(BJ)": -1.04, "optB88-vdW": -1.01, "rev-vdW-DF2": -0.88, "ωB97M-V": -0.98}, "agreement": "The slab's 5 methods with dispersion agree on the sign, and span 0.16 eV, or 17% of r²SCAN+rVV10's value."}, {"quantity": "desorption energy of the by-product, which includes the surface's relaxation afterwards, with no barrier searched for", "eV": {"r²SCAN+rVV10": 0.36, "CCSD(T) on a cluster": 0.38, "HSE06-D3(BJ)": 0.4, "optB88-vdW": 0.45, "rev-vdW-DF2": 0.34, "ωB97M-V": 0.38}, "agreement": "The slab's 5 methods with dispersion agree on the sign, and span 0.11 eV, or 31% of r²SCAN+rVV10's value."}], "notes": ["Where two minima follow each other on the path, the saddle between them wasn't located. They can differ in conformation or in bonding."], "states": [{"state": "the path's start", "is": "a minimum", "energy_eV": -0.69, "lengths_Å": {"H110–N130": 1.63, "Si116–O109": 3.41, "O109–H110": 1.01, "Si116–N130": 1.77}, "bonded_neighbours_Å": {"O109": "H110 1.01, Si80 1.59", "H110": "O109 1.01", "Si116": "N130 1.77, C117 1.86, C121 1.87, C125 1.87", "N130": "C129 1.46, C131 1.47, Si116 1.77"}, "bader_charges_e": {"O109": -1.52, "H110": 0.63, "Si116": 3.0, "N130": -1.48, "sum over the atoms from the gas": 0.08}, "gap_eV": {"r²SCAN+rVV10": 4.27, "HSE06-D3(BJ)": 4.81}, "dipole_e_Å": 0.34}, {"state": "saddle 1", "is": "a saddle", "energy_eV": -0.3, "lengths_Å": {"H110–N130": 1.05, "Si116–O109": 2.41, "O109–H110": 1.66, "Si116–N130": 1.88}, "angles_deg": {"O109–H110–N130": 130, "Si116–N130–H110": 96, "H110–O109–Si116": 64, "N130–Si116–O109": 69}, "imaginary_wavenumber_per_cm": 76, "bonded_neighbours_Å": {"O109": "Si80 1.56", "H110": "N130 1.05", "Si116": "C121 1.86, C117 1.86, C125 1.89, N130 1.88", "N130": "H110 1.05, C131 1.48, C129 1.48, Si116 1.88"}, "bader_charges_e": {"O109": -1.59, "H110": 0.52, "Si116": 2.97, "N130": -1.36}, "gap_eV": {"r²SCAN+rVV10": 4.17, "HSE06-D3(BJ)": 4.72}, "dipole_e_Å": 0.41}, {"state": "intermediate 1", "is": "a minimum", "energy_eV": -0.47, "lengths_Å": {"H110–N130": 1.02, "Si116–O109": 1.85, "O109–H110": 2.12, "Si116–N130": 1.99}}, {"state": "saddle 2", "is": "a saddle", "energy_eV": -0.43, "lengths_Å": {"H110–N130": 1.02, "Si116–O109": 1.8, "O109–H110": 2.11, "Si116–N130": 2.08}, "angles_deg": {"O109–H110–N130": 98, "Si116–N130–H110": 104, "H110–O109–Si116": 80, "N130–Si116–O109": 78}, "imaginary_wavenumber_per_cm": 50, "bonded_neighbours_Å": {"O109": "Si80 1.58, Si116 1.80", "H110": "N130 1.02", "Si116": "O109 1.80, C117 1.89, C121 1.91, C125 1.94, N130 2.08", "N130": "H110 1.02, C129 1.48, C131 1.48, Si116 2.08"}, "bader_charges_e": {"O109": -1.67, "H110": 0.42, "Si116": 3.02, "N130": -1.19}, "gap_eV": {"r²SCAN+rVV10": 4.42, "HSE06-D3(BJ)": 5.15}, "dipole_e_Å": -0.06}, {"state": "intermediate 2", "is": "a minimum", "energy_eV": -1.31, "lengths_Å": {"H110–N130": 1.01, "Si116–O109": 1.66, "O109–H110": 3.82, "Si116–N130": 4.08}, "bonded_neighbours_Å": {"O109": "Si80 1.59, Si116 1.66", "H110": "N130 1.01", "Si116": "O109 1.66, C125 1.85, C117 1.86, C121 1.86", "N130": "H110 1.01, C129 1.45, C131 1.45"}, "bader_charges_e": {"O109": -1.69, "H110": 0.38, "Si116": 3.06, "N130": -1.05}, "gap_eV": {"r²SCAN+rVV10": 4.13, "HSE06-D3(BJ)": 4.99}, "dipole_e_Å": -0.01}, {"state": "the path's end", "is": "a minimum", "energy_eV": -1.32, "lengths_Å": {"H110–N130": 1.02, "Si116–O109": 1.66, "O109–H110": 3.97, "Si116–N130": 4.19}, "bonded_neighbours_Å": {"O109": "Si80 1.59, Si116 1.66", "H110": "N130 1.02", "Si116": "O109 1.66, C125 1.85, C117 1.86, C121 1.86", "N130": "H110 1.02, C129 1.45, C131 1.45"}, "bader_charges_e": {"O109": -1.69, "H110": 0.39, "Si116": 3.06, "N130": -1.06}, "gap_eV": {"r²SCAN+rVV10": 4.15, "HSE06-D3(BJ)": 5.01}, "dipole_e_Å": -0.01}, {"state": "the surface after the step", "is": "a minimum", "lengths_Å": {"Si116–O109": 1.65}, "bonded_neighbours_Å": {"O109": "Si80 1.59, Si116 1.65", "Si116": "O109 1.65, C125 1.86, C121 1.86, C117 1.86"}, "bader_charges_e": {"O109": -1.69, "Si116": 3.06}, "gap_eV": {"r²SCAN+rVV10": 4.42, "HSE06-D3(BJ)": 5.11}, "band_edges_from_the_vacuum_eV": {"r²SCAN+rVV10": {"highest_filled": -5.29, "lowest_empty": -0.88}, "HSE06-D3(BJ)": {"highest_filled": -5.94, "lowest_empty": -0.84}}, "dipole_e_Å": 0.08}, {"state": "the leaving gas", "is": "a molecule of C₂H₇N", "lengths_Å": {"H110–N130": 1.01}, "bonded_neighbours_Å": {"H110": "N130 1.01", "N130": "H110 1.01, C129 1.45, C131 1.45"}, "bader_charges_e": {"H110": 0.34, "N130": -1.03}, "homo_lumo_gap_eV": {"r²SCAN+rVV10": 5.15, "HSE06-D3(BJ)": 5.61}}], "vibrations_at_its_top": {"method": "r²SCAN+rVV10, harmonic, with imaginary wavenumbers written as negative", "moving_atoms": "C5H16NOSi", "zero_point_energy_less_the_reactants_eV": 0.13, "wavenumbers_per_cm": [3158, 3140, 3117, 3116, 3115, 3106, 3101, 3094, 3092, 3078, 3040, 3030, 3018, 3007, 3006, 2918, 1526, 1516, 1499, 1485, 1477, 1465, 1459, 1454, 1450, 1449, 1444, 1440, 1431, 1281, 1274, 1269, 1268, 1236, 1143, 1119, 1070, 1051, 939, 900, 867, 858, 846, 801, 739, 723, 715, 676, 637, 556, 449, 343, 316, 314, 286, 275, 256, 245, 230, 217, 210, 193, 189, 162, 142, 117, 106, 90, 54, 42, 29, -81]}, "positions_Å": {"saddle 1": "Si80 11.21 0.90 15.30; O109 10.46 0.94 16.67; H110 9.35 -0.07 17.35; Si116 10.28 1.04 19.07; C117 12.11 0.71 18.95; H118 12.57 1.46 18.29; H119 12.58 0.75 19.93; H120 12.31 -0.26 18.50; C121 9.59 2.71 18.61; H122 9.27 3.27 19.49; H123 8.75 2.59 17.93; H124 10.36 3.27 18.07; C125 9.87 0.81 20.91; H126 8.82 1.00 21.15; H127 10.46 1.54 21.47; H128 10.14 -0.17 21.30; C129 9.74 -1.70 18.57; N130 9.20 -0.34 18.36; C131 7.78 -0.26 18.74; H132 10.70 -1.80 18.07; H133 9.05 -2.43 18.13; H134 9.83 -1.90 19.64; H135 7.44 0.77 18.64; H136 7.66 -0.60 19.76; H137 7.20 -0.90 18.06", "the surface after the step": "Si80 11.25 0.87 15.23; O109 10.45 0.97 16.60; Si116 10.33 0.76 18.23; C117 12.03 0.49 18.93; H118 12.70 1.31 18.66; H119 12.01 0.41 20.02; H120 12.47 -0.44 18.55; C121 9.57 2.32 18.89; H122 9.44 2.30 19.98; H123 8.59 2.48 18.43; H124 10.20 3.18 18.65; C125 9.24 -0.72 18.52; H126 8.30 -0.63 17.98; H127 9.02 -0.87 19.58; H128 9.74 -1.63 18.16"}}, {"sort": "exchange of its NMe₂ with the face's N–H", "equation": "N–H* + SiMe₃(NMe₂) → N–SiMe₃* + HNMe₂", "reacting_bonds": {"where_the_path's_search_began": "at an NH bonded to two Si, with that group's own hydrogen", "bonds_to_form": ["H99–N130", "Si116–N85"], "bonds_to_break": ["N85–H99"], "bonds_free_to_break_or_stay": ["Si116–N130"]}, "outcome": "One saddle was found on the path.", "values": [{"quantity": "barrier, from the bound molecule to the highest saddle", "eV": {"r²SCAN+rVV10": 1.19, "HSE06-D3(BJ)": 1.19, "optB88-vdW": 1.16, "rev-vdW-DF2": 1.15, "ωB97M-V": 1.13}, "agreement": "The slab's 5 methods with dispersion span 0.06 eV, or 5% of r²SCAN+rVV10's value."}, {"quantity": "energy of the highest saddle, from the reactants apart", "eV": {"r²SCAN+rVV10": 0.38, "HSE06-D3(BJ)": 0.34, "optB88-vdW": 0.22, "rev-vdW-DF2": 0.42, "ωB97M-V": 0.31}, "agreement": "The slab's 5 methods with dispersion agree on the sign, and span 0.20 eV, or 53% of r²SCAN+rVV10's value."}, {"quantity": "reaction energy with all the products on the surface, from the reactants apart", "eV": {"r²SCAN+rVV10": -0.78, "HSE06-D3(BJ)": -0.92, "optB88-vdW": -0.94, "rev-vdW-DF2": -0.69, "ωB97M-V": -0.87}, "agreement": "The slab's 5 methods with dispersion agree on the sign, and span 0.25 eV, or 32% of r²SCAN+rVV10's value."}, {"quantity": "reaction energy with the by-product in the gas, from the reactants apart", "eV": {"r²SCAN+rVV10": -0.44, "HSE06-D3(BJ)": -0.56, "optB88-vdW": -0.51, "rev-vdW-DF2": -0.38, "ωB97M-V": -0.52}, "agreement": "The slab's 5 methods with dispersion agree on the sign, and span 0.18 eV, or 41% of r²SCAN+rVV10's value."}, {"quantity": "desorption energy of the by-product, which includes the surface's relaxation afterwards, with no barrier searched for", "eV": {"r²SCAN+rVV10": 0.34, "HSE06-D3(BJ)": 0.36, "optB88-vdW": 0.42, "rev-vdW-DF2": 0.31, "ωB97M-V": 0.35}, "agreement": "The slab's 5 methods with dispersion agree on the sign, and span 0.11 eV, or 32% of r²SCAN+rVV10's value."}], "states": [{"state": "the saddle", "is": "a saddle", "energy_eV": 0.38, "lengths_Å": {"H99–N130": 1.02, "Si116–N85": 2.28, "N85–H99": 2.09, "Si116–N130": 1.97}, "angles_deg": {"N85–H99–N130": 114, "Si116–N130–H99": 101, "H99–N85–Si116": 66, "N130–Si116–N85": 78}, "imaginary_wavenumber_per_cm": 64, "bonded_neighbours_Å": {"N85": "Si82 1.67, Si73 1.69, Si116 2.28", "H99": "N130 1.02", "Si116": "C121 1.87, C117 1.89, C125 1.93, N130 1.97, N85 2.28", "N130": "H99 1.02, C131 1.48, C129 1.48, Si116 1.97"}, "bader_charges_e": {"N85": -2.3, "H99": 0.45, "Si116": 2.93, "N130": -1.28}, "gap_eV": {"r²SCAN+rVV10": 4.24, "HSE06-D3(BJ)": 4.86}, "dipole_e_Å": 0.29}, {"state": "the path's end", "is": "a minimum", "energy_eV": -0.78, "lengths_Å": {"H99–N130": 1.02, "Si116–N85": 1.78, "N85–H99": 4.2, "Si116–N130": 4.54}, "bonded_neighbours_Å": {"N85": "Si82 1.70, Si73 1.72, Si116 1.78", "H99": "N130 1.02", "Si116": "N85 1.78, C125 1.86, C121 1.87, C117 1.88", "N130": "H99 1.02, C129 1.45, C131 1.45"}, "bader_charges_e": {"N85": -2.4, "H99": 0.37, "Si116": 3.0, "N130": -1.05}, "gap_eV": {"r²SCAN+rVV10": 3.92, "HSE06-D3(BJ)": 4.81}, "dipole_e_Å": -0.19}, {"state": "the surface after the step", "is": "a minimum", "lengths_Å": {"Si116–N85": 1.77}, "bonded_neighbours_Å": {"N85": "Si82 1.70, Si73 1.72, Si116 1.77", "Si116": "N85 1.77, C125 1.86, C121 1.87, C117 1.88"}, "bader_charges_e": {"N85": -2.4, "Si116": 3.01}, "gap_eV": {"r²SCAN+rVV10": 4.47, "HSE06-D3(BJ)": 5.23}, "band_edges_from_the_vacuum_eV": {"r²SCAN+rVV10": {"highest_filled": -5.55, "lowest_empty": -1.09}, "HSE06-D3(BJ)": {"highest_filled": -6.21, "lowest_empty": -0.98}}, "dipole_e_Å": -0.08}]}], "rates": {"about": "Rates are by transition-state theory, from each named method's energies on r²SCAN+rVV10's structures, with a value for each temperature. The spread is the range of the methods' logarithms. rev-vdW-DF2 and optB88-vdW are close kin, so their agreement shows little. Gases are ideal, with their translation, rigid rotation, symmetry number and spin. Calculated vibrations are r²SCAN+rVV10's harmonic ones, of the whole molecule and of the surface's light atoms that it engages. A small imaginary one counts as real, and any under 50 cm⁻¹ is raised to that. Estimated vibrations come from a rule of ours, which turns a gas's rigid motions into soft vibrations and is fitted to calculated ones, so their prefactors are only typical ones. On 919 calculated states, most of them outside that fit, it misses the free energy's thermal part by 12% on average (about 13-fold in a rate at 280 °C), and by far more with bulky ligands, so it's shifted to match a like calculated state where there is one. Every site is taken to cover 0.2 nm², to match the calculated one, to ignore its neighbours and to trap each molecule that strikes it while it's empty. Desorption follows from that by detailed balance. “At once” marks a constant over kT/h, about 10¹³ s⁻¹, where this theory fails and no spread is given. A reaction's rate is how fast an unreacted site is converted for good, if that were its only reaction. A product can fall back until its by-product leaves, or until a further step uses it up, which is assumed to take a second. Only the time that a site spends unreacted is counted, so a rate can exceed that step's. The rate includes the wait for a molecule, so it can't exceed the collisions, and methods that all reach that limit may still differ on the barrier. Tunnelling, other conformers and a weakly bound molecule's free gliding are left out, so the spread isn't the whole error. These are single steps on an ideal face, and not rates of growth.", "celsius": [150, 250, 350, 450], "gas_pressure_Pa": 10, "log10_collisions_with_a_site_per_second": [4.4, 4.3, 4.3, 4.3], "the_whole_molecule": {"vibrations": "calculated", "entropy_of_adsorption_J_per_mol_K_at_250_C_and_1_bar": -191, "desorption": {"log10_prefactor_per_second_at_250_C": 18.1, "arrhenius_activation_energy_eV_at_250_C": {"r²SCAN+rVV10": 0.7, "rev-vdW-DF2": 0.62, "optB88-vdW": 0.84, "HSE06-D3(BJ)": 0.75, "ωB97M-V": 0.72}, "log10_rate_constant_per_second": {"r²SCAN+rVV10": [9.7, 11.3, 12.4, 13.1], "rev-vdW-DF2": [10.7, 12.1, 13.1, "at once"], "optB88-vdW": [8.1, 10.0, 11.3, 12.2], "HSE06-D3(BJ)": [9.1, 10.8, 12.0, 12.8], "ωB97M-V": [9.4, 11.1, 12.2, 13.0], "spread": [2.6, 2.1, 1.8, null]}}, "log10_share_of_sites_taken_if_it_did_not_react": {"r²SCAN+rVV10": [-5.3, -7.0, -8.1, -8.9], "rev-vdW-DF2": [-6.3, -7.8, -8.8, -9.5], "optB88-vdW": [-3.7, -5.7, -7.0, -7.9], "HSE06-D3(BJ)": [-4.7, -6.5, -7.7, -8.5], "ωB97M-V": [-5.1, -6.8, -7.9, -8.7], "spread": [2.6, 2.1, 1.8, 1.6]}}, "reactions": [{"equation": "O–H* + SiMe₃(NMe₂) → O–SiMe₃* + HNMe₂", "vibrations": "calculated", "over_its_transition_state_from_the_bound_molecule": {"log10_prefactor_per_second_at_250_C": 11.4, "arrhenius_activation_energy_eV_at_250_C": {"r²SCAN+rVV10": 0.56, "rev-vdW-DF2": 0.51, "optB88-vdW": 0.53, "HSE06-D3(BJ)": 0.61, "ωB97M-V": 0.57}, "log10_rate_constant_per_second": {"r²SCAN+rVV10": [4.7, 6.0, 6.8, 7.5], "rev-vdW-DF2": [5.3, 6.5, 7.3, 7.8], "optB88-vdW": [5.1, 6.3, 7.1, 7.7], "HSE06-D3(BJ)": [4.1, 5.5, 6.5, 7.1], "ωB97M-V": [4.6, 5.9, 6.7, 7.4], "spread": [1.2, 1.0, 0.8, 0.7]}}, "log10_reverse_rate_constant_per_second": {"r²SCAN+rVV10": [-2.4, -0.1, 1.6, 2.7], "rev-vdW-DF2": [-1.5, 0.7, 2.2, 3.2], "optB88-vdW": [-2.1, 0.2, 1.8, 2.9], "HSE06-D3(BJ)": [-3.7, -1.0, 0.7, 2.0], "ωB97M-V": [-2.7, -0.3, 1.4, 2.6], "spread": [2.2, 1.7, 1.5, 1.2]}, "desorption_of_its_by_product": {"log10_rate_constant_per_second": {"r²SCAN+rVV10": [12.6, "at once", "at once", "at once"], "rev-vdW-DF2": [12.9, "at once", "at once", "at once"], "optB88-vdW": [11.5, 12.4, 12.9, "at once"], "HSE06-D3(BJ)": [12.2, 12.9, "at once", "at once"], "ωB97M-V": [12.4, "at once", "at once", "at once"], "spread": [1.4, null, null, null]}}, "log10_chance_that_a_colliding_molecule_reacts_before_it_leaves": {"r²SCAN+rVV10": [-5.0, -5.3, -5.5, -5.7], "rev-vdW-DF2": [-5.4, -5.6, -5.8, -5.9], "optB88-vdW": [-3.0, -3.7, -4.2, -4.5], "HSE06-D3(BJ)": [-4.9, -5.3, -5.5, -5.6], "ωB97M-V": [-4.9, -5.2, -5.5, -5.6], "spread": [2.4, 1.9, 1.6, 1.4]}, "log10_rate_per_site_per_second_if_it_were_the_only_reaction": {"r²SCAN+rVV10": [-0.6, -1.0, -1.3, -1.4], "rev-vdW-DF2": [-1.0, -1.3, -1.5, -1.6], "optB88-vdW": [1.3, 0.6, 0.1, -0.3], "HSE06-D3(BJ)": [-0.5, -0.9, -1.2, -1.4], "ωB97M-V": [-0.5, -0.9, -1.2, -1.4], "spread": [2.3, 1.9, 1.6, 1.3]}}, {"equation": "N–H* + SiMe₃(NMe₂) → N–SiMe₃* + HNMe₂", "vibrations": "calculated and estimated", "over_its_transition_state_from_the_bound_molecule": {"log10_prefactor_per_second_at_250_C": 11.4, "log10_rate_constant_per_second": {"r²SCAN+rVV10": [-3.5, -0.6, 1.3, 2.7], "rev-vdW-DF2": [-3.0, -0.2, 1.6, 3.0], "optB88-vdW": [-3.2, -0.4, 1.5, 2.9], "HSE06-D3(BJ)": [-3.5, -0.7, 1.3, 2.6], "ωB97M-V": [-2.8, -0.1, 1.7, 3.1], "spread": [0.7, 0.6, 0.4, 0.5]}}, "log10_rate_per_site_per_second_if_it_were_the_only_reaction": {"r²SCAN+rVV10": [-8.8, -7.6, -6.8, -6.2], "rev-vdW-DF2": [-9.3, -8.0, -7.1, -6.5], "optB88-vdW": [-6.9, -6.1, -5.5, -5.1], "HSE06-D3(BJ)": [-8.2, -7.2, -6.4, -5.9], "ωB97M-V": [-7.9, -6.9, -6.2, -5.7], "spread": [2.4, 1.9, 1.6, 1.4]}}]}, "run_times": ["placing of the adsorbate's starts, by geometry alone: 5 s on 4 vCPUs (AMD EPYC).", "relaxations with a learned potential, and not DFT, 2 runs (137 atoms): 1 to 28 s each on one shared H100.", "anneals by molecular dynamics, and relaxations with a learned potential, and not DFT, 3 runs (127 to 137 atoms): 34 to 69 s each on one shared H100.", "search for poses with the learned potential PET-MAD-S 1.6.0 and D3 (137 atoms): 1,615 s on 16 vCPUs (Intel Xeon).", "r²SCAN+rVV10 relaxation, with the learned potential PET-MAD choosing the steps, 14 runs (115 to 137 atoms): 37 to 139 s each on 16 vCPUs (AMD EPYC, Intel Xeon).", "r²SCAN+rVV10 single point, with a search for lower electronic states, 18 runs (115 to 137 atoms): 48 to 483 s each on 16 vCPUs (AMD EPYC, Intel Xeon).", "r²SCAN+rVV10 relaxation of a molecule in the DFT code, with the learned potential PET-MAD choosing the steps, 3 runs (10 to 22 atoms): 37 to 42 s each on 8 vCPUs (AMD EPYC, Intel Xeon).", "r²SCAN+rVV10 single point of a molecule in the DFT code, with a search for lower electronic states, 3 runs (10 to 22 atoms): 27 to 49 s each on 8 vCPUs (AMD EPYC, Intel Xeon).", "search for the step's paths with the learned potential PET-MAD and D3(BJ), 2 runs (137 atoms): 4,945 to 6,637 s each on 16 vCPUs (AMD EPYC).", "first guesses at the step's saddles with the learned potential PET-MAD and D3(BJ), 2 runs (137 atoms): 548 to 742 s each on 16 vCPUs (AMD EPYC).", "searches for saddles and their ends with a learned potential, and not DFT, 6 runs (137 atoms): 28 to 231 s each on one shared H100.", "turning groups about their bonds, with no energies, 2 runs: 4 s each on 4 vCPUs (AMD EPYC).", "checks of the proposed structures with the learned potential PET-MAD and D3(BJ), 2 runs (137 atoms): 221 to 310 s each on 8 vCPUs (AMD EPYC).", "r²SCAN+rVV10 search for saddles and their ends in the DFT code, with the learned potential PET-MAD choosing the steps, 2 runs (137 atoms): 414 to 604 s each on 32 vCPUs (AMD EPYC, Intel Xeon).", "r²SCAN+rVV10 search for saddles and their ends in the DFT code, with the learned potential PET-MAD choosing the steps (137 atoms): 1,173 s on 16 vCPUs (AMD EPYC).", "rev-vdW-DF2 single point of a molecule in the DFT code, with a search for lower electronic states, 3 runs (10 to 22 atoms): 12 to 25 s each on 8 vCPUs (AMD EPYC).", "optB88-vdW single point of a molecule in the DFT code, with a search for lower electronic states, 3 runs (10 to 22 atoms): 22 to 25 s each on 8 vCPUs (AMD EPYC).", "HSE06-D3(BJ) single point of a molecule in the DFT code, with a search for lower electronic states (22 atoms): 11 s on one H200.", "ωB97M-V single point of a molecule in the DFT code, with a search for lower electronic states (22 atoms): 17 s on one H200.", "HSE06-D3(BJ) single point of a molecule in the DFT code, with a search for lower electronic states, 2 runs (10 atoms): 26 to 34 s each on 8 vCPUs (AMD EPYC, Intel Xeon).", "ωB97M-V single point of a molecule in the DFT code, with a search for lower electronic states, 2 runs (10 atoms): 61 to 68 s each on 8 vCPUs (AMD EPYC).", "rev-vdW-DF2 single point, with a search for lower electronic states, 2 runs (115 to 137 atoms): 31 to 52 s each on 16 vCPUs (AMD EPYC, Intel Xeon).", "optB88-vdW single point, with a search for lower electronic states, 2 runs (115 to 137 atoms): 38 to 92 s each on 16 vCPUs (AMD EPYC, Intel Xeon).", "HSE06-D3(BJ) single point, with a search for lower electronic states, 2 runs (115 to 137 atoms): 179 to 400 s each on 16 vCPUs (AMD EPYC, Intel Xeon).", "ωB97M-V single point, with a search for lower electronic states, 2 runs (115 to 137 atoms): 707 to 1,805 s each on 16 vCPUs (AMD EPYC, Intel Xeon).", "rev-vdW-DF2 single points on 6 structures in the DFT code, with a search for lower electronic states (137 atoms): 378 s on 16 vCPUs (Intel Xeon).", "optB88-vdW single points on 6 structures in the DFT code, with a search for lower electronic states (137 atoms): 343 s on 16 vCPUs (AMD EPYC).", "HSE06-D3(BJ) single points on 6 structures in the DFT code, with a search for lower electronic states (137 atoms): 1,066 s on 16 vCPUs (AMD EPYC).", "ωB97M-V single points on 6 structures in the DFT code, with a search for lower electronic states (137 atoms): 7,555 s on 16 vCPUs (Intel Xeon).", "rev-vdW-DF2 single points on 4 structures in the DFT code, with a search for lower electronic states (137 atoms): 380 s on 16 vCPUs (Intel Xeon).", "optB88-vdW single points on 4 structures in the DFT code, with a search for lower electronic states (137 atoms): 388 s on 16 vCPUs (Intel Xeon).", "HSE06-D3(BJ) single points on 4 structures in the DFT code, with a search for lower electronic states (137 atoms): 1,504 s on 16 vCPUs (Intel Xeon).", "ωB97M-V single points on 4 structures in the DFT code, with a search for lower electronic states (137 atoms): 6,328 s on 16 vCPUs (Intel Xeon).", "r²SCAN+rVV10 force constants by finite differences in the DFT code, 10 runs (115 to 137 atoms): 63 to 2,037 s each on 16 vCPUs (AMD EPYC, Intel Xeon).", "r²SCAN+rVV10 force constants by finite differences in the DFT code, 2 runs (10 to 22 atoms): 403 to 930 s each on 8 vCPUs (AMD EPYC, Intel Xeon).", "single points of a molecule or a capped cluster in HSE06-D3(BJ), ωB97M-V, r²SCAN+rVV10, in a triple-zeta basis, in the DFT code, 9 runs (6 to 28 atoms): 7 to 54 s each on 8 vCPUs (AMD EPYC, Intel Xeon).", "CCSD(T) of a molecule or a capped cluster in a triple-zeta basis, with MP2 in a quadruple-zeta one, in the DFT code, 2 runs (6 to 10 atoms): 11 to 21 s each on 8 vCPUs (Intel Xeon).", "CCSD(T) of a molecule or a capped cluster in a triple-zeta basis, with MP2 in a quadruple-zeta one, in the DFT code, 7 runs (18 to 28 atoms): 35 to 1,010 s each on 16 vCPUs (AMD EPYC, Intel Xeon)."]}